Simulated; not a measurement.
{"title": "Dissociative adsorption, on bare monoclinic WO₃(001): SiMe₃(NMe₂) dissociates at its bond to NMe₂", "sort": "dissociative adsorption", "process": "Steps of this sort occur in an inhibitor's adsorption for area-selective deposition. These molecules and this surface are one of many combinations that were calculated for comparison, and need not be a working process.", "equation": "SiMe₃(NMe₂) → SiMe₃* + NMe₂*", "notation": "A star marks what is bound to the surface. Me is methyl and NMe₂ is dimethylamido.", "surface": "bare monoclinic WO₃(001)", "molecules": ["SiMe₃(NMe₂), (dimethylamino)trimethylsilane (DMATMS)"], "series": [{"series": "on several surfaces: SiMe₃(NMe₂) dissociates at its bond to NMe₂", "what_changes": "the surface", "here": "bare monoclinic WO₃(001)"}], "method": {"slab": "The slab was cut from the bulk crystal, with 4 layers of octahedra, of which the lowest 2 are held. Half of the outer W keep their upright O. Its back is bare and relaxed. The cell has r²SCAN+rVV10's own lattice constants. The crystal's relaxed lattice is up to 2.5% from the measured one (Acta Cryst. B 25, 1420), and the slab's W planes lie 3 to 4% further apart than in that relaxed crystal. For this record DFT relaxed all but the 64 held atoms of the slab's 128 (W₃₂O₉₆), in a periodic cell of 10.42 by 10.42 Å at 90° (1.08 nm²) that is 32.5 Å high.", "dft": "Plane-wave PAW DFT in our DFT code, with a cutoff of 540 eV (around which the plane waves fade out), a 2×2 mesh of k-points shifted from Γ by 0.5 and 0.5 of a step, Gaussian smearing of 0.01 eV and a dipole correction. Each gas is one molecule in a box, at the same cutoff. Structures were converged on r²SCAN+rVV10's own forces, to 0.03 eV/Å unless a doubt says otherwise, by our optimiser, in which a learned potential only chooses the next point. Each energy is then a single point with a search for lower electronic states, magnetic ones included. The values in HSE06-D3(BJ), rev-vdW-DF2 and RPBE are such single points on r²SCAN+rVV10's structures, and not those methods' own minima or saddles. RPBE has no dispersion term, so can put a state that dispersion binds, as it does a large adsorbed molecule, far too high.", "search": "Paths were searched with the potential PET-MAD (PET-MAD-S 1.6, learned from r²SCAN without spin), with D3(BJ) added. From 5 choices of reacting atoms it relaxed 224 poses with the bonds half made, tried to climb from 32 of them to saddles, and drove the bonds from 20 other starts, and found 23 paths, repeats included. The choices were of these sorts: with the molecule's Si brought to an O atom bonded to one W, and its N to a W atom bonded to five O; with the molecule's Si brought to an O atom bonded to two W, and its N to a W atom bonded to five O, across the bond between those; with the molecule's Si brought to an O atom bonded to two W, and its N to a W atom bonded to five O. A second learned potential made 167 further searches for saddles and relaxed 200 poses of the adsorbed gas. 4 of the lowest paths were then tried in DFT. The record gives one that runs downhill from the gas if there is one, and otherwise the lowest, preferring those without side reactions. Each saddle has a negative curvature in DFT, and was followed down on both sides. A lower path, or another reaction altogether, may exist. Any barrier between the gas and the path's start wasn't searched for in DFT.", "zero_point_terms": "They are harmonic, from the vibrations of 15 atoms at and around the reacting bonds, with all the others held. Each is for r²SCAN+rVV10's own states, and needn't suit a method whose value is between others. None is given for a value whose free molecule isn't wholly among those atoms.", "warnings": "The optimiser's points go through the program's interface for dynamics, which can warn of a trajectory's energy whenever the search jumps to an unrelated structure. A real change of electronic state at a given structure shows against its single point, and is then listed as a doubt."}, "known_errors": ["This sort of step missed our check against measurements. Against 2 measured activation energies of water's and methanol's sticking on Si(001), with zero-point terms added, r²SCAN+rVV10 was off by 0.45 eV on average (123% of their mean size), and too low in each. On the same structures the error was 0.27 eV (74%) in HSE06-D3(BJ), 0.33 eV (92%) in rev-vdW-DF2, 0.15 eV (40%) in RPBE. An apparent activation energy of sticking is only a rough measure of the saddle's energy from the gas. No precursor was checked.", "In 97 random steps of this kind, searched with one potential, a second search with twice the tries found a path more than 0.1 eV lower, or one with no barrier, in 16, where barriers averaged 0.9 eV. Three slower ones hadn't ended, and neither search can find a mechanism that wasn't among its routes.", "On our structures, mostly of non-metals, VASP's single points repeated 133 of r²SCAN+rVV10's barriers to 0.008 eV on average (1% of their mean size), and 159 reaction energies to 0.012 eV (1%). A finer k-mesh moved such values by under 0.01 eV on average (under 1%), and by 0.17 eV at most.", "Energies are electronic ones, extrapolated to no smearing, with no zero-point, thermal or entropy terms and no spin–orbit coupling. They hold for this slab and coverage, and the slab's size wasn't varied for this case."], "doubts": ["Some of these results are doubtful; see the notes after them."], "reacting_bonds": {"site_and_mechanism": "with the molecule's Si brought to an O atom bonded to one W, and its N to a W atom bonded to five O", "bonds_to_form": ["Si129–O127", "N143–W110"], "bonds_to_break": ["Si129–N143"]}, "outcome": "One saddle was found on the path.", "values": [{"quantity": "barrier", "definition": "The energy of the saddle less that of the adsorbed complex. The path itself starts 0.21 eV above the latter, and no barrier between those two was calculated.", "eV": {"r²SCAN+rVV10": 1.58, "HSE06-D3(BJ)": 2.07, "rev-vdW-DF2": 1.5, "RPBE": 1.81}, "agreement": "The slab's 3 methods with dispersion span 0.57 eV, or 36% of r²SCAN+rVV10's value.", "zero_point_term_to_add_eV": {"r²SCAN+rVV10": -0.03}}, {"quantity": "saddle's energy from the gas", "definition": "The energy of the saddle less that of the reactants apart. It's negative where the saddle lies below the gas's level.", "eV": {"r²SCAN+rVV10": 0.61, "HSE06-D3(BJ)": 1.03, "rev-vdW-DF2": 0.86, "RPBE": 3.04}, "agreement": "The slab's 3 methods with dispersion agree on the sign, and span 0.42 eV, or 69% of r²SCAN+rVV10's value. RPBE, without dispersion, has the same sign as r²SCAN+rVV10."}, {"quantity": "reverse barrier", "definition": "The energy of the saddle less that of the path's end.", "eV": {"r²SCAN+rVV10": 1.61, "HSE06-D3(BJ)": 1.6, "rev-vdW-DF2": 1.53, "RPBE": 1.59}, "agreement": "The slab's 3 methods with dispersion span 0.08 eV, or 5% of r²SCAN+rVV10's value.", "zero_point_term_to_add_eV": {"r²SCAN+rVV10": -0.04}}, {"quantity": "largest rise", "definition": "Each method's own largest rise from one state to a later one, between the reactants and the products, among the states that it calculated. In r²SCAN+rVV10 it's from the adsorbed complex to the saddle.", "eV": {"r²SCAN+rVV10": 1.58, "HSE06-D3(BJ)": 2.07, "rev-vdW-DF2": 1.5, "RPBE": 3.04}, "agreement": "The slab's 3 methods with dispersion span 0.57 eV, or 36% of r²SCAN+rVV10's value.", "zero_point_term_to_add_eV": {"r²SCAN+rVV10": -0.03}}, {"quantity": "adsorption energy", "definition": "The energy of the adsorbed complex less that of the reactants apart. It's negative where the gas binds, before it reacts. Only places near the reacting sites were searched.", "eV": {"r²SCAN+rVV10": -0.96, "HSE06-D3(BJ)": -1.04, "rev-vdW-DF2": -0.64, "RPBE": 1.23}, "agreement": "The slab's 3 methods with dispersion agree on the sign, and span 0.40 eV, or 42% of r²SCAN+rVV10's value. RPBE, without dispersion, has the opposite sign to r²SCAN+rVV10."}, {"quantity": "reaction energy", "definition": "The energy of the path's end less that of the reactants apart. It's negative where the step releases energy. The product is the minimum in which this path ends, and may not be the lowest.", "eV": {"r²SCAN+rVV10": -1.0, "HSE06-D3(BJ)": -0.57, "rev-vdW-DF2": -0.67, "RPBE": 1.45}, "agreement": "The slab's 3 methods with dispersion agree on the sign, and span 0.43 eV, or 43% of r²SCAN+rVV10's value. RPBE, without dispersion, has the opposite sign to r²SCAN+rVV10."}], "notes": ["A separate search over sites and conformers found no product of this equation alone that lies more than 0.05 eV below this path's.", "No rate is given, since the barrier or the vibrations that were calculated don't support one.", "HSE06-D3(BJ)'s values are less sure, since the program warned of the surface before the step, the saddle, the path's end and the adsorbed complex (dispersion reference change)."], "states": {"about": "All of these are r²SCAN+rVV10's, unless a key names another method. An atom's number is its place in the cell, and a bonded neighbour is any atom within about 1.3 times the sum of the covalent radii, which at a saddle can be a mere contact. Energies count from the surface before the step, with any arriving gas far away. An imaginary wavenumber is from DFT's curvature along a direction that the optimiser's model gave, so its size is a lower limit. A slab's gap and edges are those of the whole thin slab at its k-points, surface states and underside included, so they aren't the material's own. Those points omit Γ, so they can overstate even the slab's gap, and serve only to compare states. Where a molecule has no bound empty level, its LUMO is a state of its box. The dipole is the whole cell's, and is positive where its positive end is on top.", "in_order": [{"state": "the surface before the step", "is": "a minimum", "bonded_neighbours_Å": {"W110": "O94 1.73, O111 1.85, O119 1.86, O103 1.90, O114 1.92", "O127": "W115 1.69"}, "bader_charges_e": {"W110": 3.13, "O127": -0.79}, "gap_eV": {"r²SCAN+rVV10": 2.05, "HSE06-D3(BJ)": 2.95}, "band_edges_from_the_vacuum_eV": {"r²SCAN+rVV10": {"highest_filled": -8.37, "lowest_empty": -6.32}, "HSE06-D3(BJ)": {"highest_filled": -9.12, "lowest_empty": -6.17}}, "dipole_e_Å": -0.01}, {"state": "the arriving gas", "is": "a molecule of SiC₅H₁₅N", "lengths_Å": {"Si129–N143": 1.73}, "bonded_neighbours_Å": {"Si129": "N143 1.73, C134 1.87, C130 1.87, C138 1.88", "N143": "C144 1.45, C142 1.45, Si129 1.73"}, "bader_charges_e": {"Si129": 3.02, "N143": -1.51}, "homo_lumo_gap_eV": {"r²SCAN+rVV10": 4.76, "HSE06-D3(BJ)": 5.13}}, {"state": "the adsorbed complex", "is": "a minimum off the path, the lowest that was found with the gas whole, which may lie at another site", "energy_eV": -0.96, "lengths_Å": {"Si129–N143": 1.82, "N143–W108": 2.62, "H148–O128": 2.16}, "bonded_neighbours_Å": {"W108": "O96 1.74, O102 1.85, O122 1.87, O106 1.93, O124 1.95, N143 2.62", "O128": "W116 1.69", "Si129": "N143 1.82, C134 1.87, C130 1.87, C138 1.87", "N143": "C144 1.49, C142 1.49, Si129 1.82, W108 2.62", "H148": "C144 1.08"}, "bader_charges_e": {"W108": 3.13, "O128": -0.82, "Si129": 2.98, "N143": -1.44, "H148": 0.03, "sum over the atoms from the gas": 0.15}, "gap_eV": {"r²SCAN+rVV10": 1.18, "HSE06-D3(BJ)": 1.95}, "dipole_e_Å": 0.47, "other_bonds_since_the_reactants": "W108–N143 formed"}, {"state": "the path's start", "is": "a minimum", "energy_eV": -0.76, "lengths_Å": {"Si129–O127": 3.45, "N143–W110": 4.41, "Si129–N143": 1.76}}, {"state": "the saddle", "is": "a saddle", "energy_eV": 0.61, "lengths_Å": {"Si129–O127": 1.85, "N143–W110": 2.36, "Si129–N143": 2.49}, "angles_deg": {"N143–Si129–O127": 74, "Si129–N143–W110": 128}, "imaginary_wavenumber_per_cm": 187, "bonded_neighbours_Å": {"W110": "O94 1.79, O111 1.83, O103 1.85, O119 1.97, O114 1.98, N143 2.36", "O127": "W115 1.75, Si129 1.85", "Si129": "O127 1.85, C138 1.88, C134 1.89, C130 1.89", "N143": "C142 1.47, C144 1.48, W110 2.36"}, "bader_charges_e": {"W110": 3.13, "O127": -1.14, "Si129": 2.88, "N143": -1.17, "sum over the atoms from the gas": 0.35}, "gap_eV": {"r²SCAN+rVV10": 0.2, "HSE06-D3(BJ)": 0.8}, "dipole_e_Å": 0.36}, {"state": "the path's end", "is": "a minimum", "energy_eV": -1.0, "lengths_Å": {"Si129–O127": 1.69, "N143–W110": 2.03, "Si129–N143": 4.48}, "bonded_neighbours_Å": {"W110": "O94 1.83, O114 1.86, O103 1.87, O111 1.98, O119 2.00, N143 2.03", "O127": "Si129 1.69, W115 1.84", "Si129": "O127 1.69, C134 1.86, C138 1.86, C130 1.86", "N143": "C142 1.44, C144 1.45, W110 2.03"}, "bader_charges_e": {"W110": 3.12, "O127": -1.31, "Si129": 3.04, "N143": -1.14, "sum over the atoms from the gas": 0.62}, "gap_eV": {"r²SCAN+rVV10": 0.19, "HSE06-D3(BJ)": 0.75}, "dipole_e_Å": 0.75}]}, "structures": {"about": "Positions in Å of the reacting groups and the atoms that hold them, with the vacuum along +z. The slab is periodic in its plane, so two bonded atoms may be printed a cell apart. The minima and saddles are r²SCAN+rVV10's.", "the path's start": "O94 9.47 0.56 17.74; O103 8.32 2.34 19.62; W110 9.50 0.87 19.44; O111 10.90 2.07 19.67; O114 8.05 -0.18 20.08; W115 12.04 3.56 20.18; O119 10.62 -0.50 20.07; O127 11.83 3.50 21.86; Si129 9.94 3.01 24.70; C130 9.43 4.47 23.64; H131 8.67 4.18 22.92; H132 9.00 5.25 24.27; H133 10.29 4.88 23.11; C134 8.52 2.60 25.84; H135 8.30 3.45 26.49; H136 8.74 1.73 26.47; H137 7.61 2.38 25.28; C138 11.49 3.39 25.66; H139 11.80 2.56 26.30; H140 11.31 4.25 26.30; H141 12.31 3.65 24.99; C142 11.52 0.93 23.53; N143 10.24 1.58 23.72; C144 9.23 1.11 22.82; H145 11.44 -0.14 23.73; H146 12.27 1.36 24.19; H147 11.87 1.04 22.49; H148 8.24 1.45 23.10; H149 9.24 0.02 22.73; H150 9.42 1.53 21.81", "the saddle": "O94 9.38 0.65 17.80; O103 8.27 2.40 19.68; W110 9.51 1.03 19.54; O111 11.00 2.07 19.35; O114 8.03 -0.20 20.03; W115 12.14 3.54 19.92; O119 10.62 -0.53 19.99; O127 11.50 3.44 21.55; Si129 10.37 3.54 23.00; C130 9.81 5.29 22.52; H131 8.77 5.31 22.18; H132 9.85 5.89 23.43; H133 10.48 5.79 21.81; C134 9.03 3.14 24.28; H135 9.06 4.04 24.90; H136 9.27 2.30 24.93; H137 8.02 3.03 23.89; C138 11.89 3.61 24.10; H139 11.62 3.79 25.14; H140 12.56 4.42 23.77; H141 12.47 2.69 24.06; C142 10.97 0.74 22.45; N143 9.79 1.41 21.86; C144 8.64 0.80 22.54; H145 11.06 0.99 23.51; H146 11.89 1.01 21.94; H147 10.85 -0.34 22.40; H148 7.70 1.25 22.22; H149 8.72 0.89 23.62; H150 8.61 -0.27 22.32", "the path's end": "O94 9.43 0.72 17.76; O103 8.21 2.44 19.59; W110 9.32 0.93 19.57; O111 10.94 2.07 19.57; O114 7.88 -0.20 19.87; W115 12.08 3.45 19.89; O119 10.61 -0.58 19.81; O127 11.72 3.67 21.68; Si129 11.60 4.74 22.98; C130 10.14 5.83 22.61; H131 9.27 5.24 22.33; H132 9.86 6.42 23.49; H133 10.39 6.56 21.84; C134 11.29 3.74 24.52; H135 11.30 4.41 25.38; H136 12.06 2.98 24.68; H137 10.32 3.25 24.50; C138 13.22 5.64 23.10; H139 13.30 6.15 24.07; H140 13.30 6.42 22.34; H141 14.06 4.95 23.01; C142 10.78 0.82 22.33; N143 9.56 1.01 21.59; C144 8.42 0.89 22.49; H145 10.84 1.53 23.16; H146 11.66 0.95 21.70; H147 10.81 -0.19 22.76; H148 7.48 1.00 21.97; H149 8.48 1.65 23.28; H150 8.44 -0.10 22.97"}, "notes_on_the_results": {"doubts": ["A lower electronic state turned up at the path's start, and was relaxed there. The path itself was followed in a higher one.", "The relaxation of the path's end ran out of steps, with a largest force of 0.07 eV/Å."]}, "run_times": ["search for the step's paths with the learned potential PET-MAD and D3(BJ) (150 atoms): 7,574 s on 16 vCPUs (AMD EPYC).", "first guesses at the step's saddles with the learned potential PET-MAD and D3(BJ) (150 atoms): 487 s on 16 vCPUs (Intel Xeon).", "searches for saddles and their ends with a learned potential, and not DFT, 3 runs (150 atoms): 46 to 257 s each on one shared H100.", "turning groups about their bonds, with no energies: 2 s on 4 vCPUs (Intel Xeon).", "relaxations with a learned potential, and not DFT, 2 runs (150 atoms): 35 to 40 s each on one shared H100.", "checks of the proposed structures with the learned potential PET-MAD and D3(BJ), 2 runs (150 atoms): 33 to 481 s each on 8 vCPUs (AMD EPYC).", "r²SCAN+rVV10 relaxation in our DFT code, with the learned potential PET-MAD choosing the steps, 18 runs (128 to 150 atoms): 126 to 2,553 s each on 16 vCPUs (AMD EPYC, Intel Xeon, Intel Xeon 6975P-C, Intel Xeon Platinum 8259CL, Intel Xeon Platinum 8488C).", "r²SCAN+rVV10 single point in our DFT code, with a search for lower electronic states, 19 runs (128 to 150 atoms): 233 to 2,916 s each on 16 vCPUs (AMD EPYC, Intel Xeon, Intel Xeon 6975P-C, Intel Xeon Platinum 8488C).", "r²SCAN+rVV10 relaxation of a molecule in our DFT code, with the learned potential PET-MAD choosing the steps (22 atoms): 37 s on 8 vCPUs (AMD EPYC).", "r²SCAN+rVV10 single point of a molecule in our DFT code, with a search for lower electronic states (22 atoms): 52 s on 8 vCPUs (AMD EPYC).", "r²SCAN+rVV10 search for saddles and their ends in our DFT code, with the learned potential PET-MAD choosing the steps (150 atoms): 14,268 s on 16 vCPUs (Intel Xeon).", "search for the lowest product with the learned potential PET-MAD and D3(BJ) (150 atoms): 996 s on 16 vCPUs (AMD EPYC).", "rev-vdW-DF2 single point of a molecule in our DFT code, with a search for lower electronic states (22 atoms): 30 s on 8 vCPUs (AMD EPYC).", "RPBE single point of a molecule in our DFT code, with a search for lower electronic states (22 atoms): 18 s on 8 vCPUs (AMD EPYC).", "HSE06-D3(BJ) single point of a molecule in our DFT code, with a search for lower electronic states (22 atoms): 15 s on one H200.", "rev-vdW-DF2 single point in our DFT code, with a search for lower electronic states (128 atoms): 153 s on 16 vCPUs (AMD EPYC).", "RPBE single point in our DFT code, with a search for lower electronic states (128 atoms): 207 s on 16 vCPUs (Intel Xeon).", "HSE06-D3(BJ) single point in our DFT code, with a search for lower electronic states (128 atoms): 3,802 s on 16 vCPUs (Intel Xeon).", "rev-vdW-DF2 single points on 3 structures in our DFT code, with a search for lower electronic states (150 atoms): 1,232 s on 16 vCPUs (Intel Xeon).", "RPBE single points on 3 structures in our DFT code, with a search for lower electronic states (150 atoms): 986 s on 16 vCPUs (Intel Xeon).", "HSE06-D3(BJ) single points on 3 structures in our DFT code, with a search for lower electronic states (150 atoms): 5,068 s on 16 vCPUs (AMD EPYC).", "r²SCAN+rVV10 force constants by finite differences in our DFT code, 4 runs (128 to 150 atoms): 2,311 to 4,623 s each on 16 vCPUs (Intel Xeon).", "r²SCAN+rVV10 force constants by finite differences in our DFT code (22 atoms): 278 s on 8 vCPUs (AMD EPYC)."]}